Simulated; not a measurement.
{"formula": "Ba2GaNbO6", "space_group": "Fm-3m", "property": "electric field gradients and quadrupole couplings", "method": {"name": "r²SCAN", "program": "dft", "known_error": "In our tests on 74 crystals, 83 quadrupole couplings of various elements lay typically 10% from the measured ones, and within 25% four times in five, though small ones can be far off."}, "notes": ["The gradients are for atoms at rest. Vzz is the tensor's principal value of largest size. A coupling is the size of eQVzz/h, for the isotope's tabulated quadrupole moment Q (Stone, IAEA, INDC(NDS)-0833, 2021).", "The remaining notes are on the crystal's structure and ground state.", "In a wide-gap oxide of Ti, V, Nb, Ta, Mo or W, the gap in r²SCAN is typically 0 to 15% below the measured edge of absorption, by our tests."], "structure": {"cell": {"a": 8.064}, "sites": [["Ba", "8c", 0.25, 0.25, 0.25], ["Ga", "4a", 0, 0, 0], ["Nb", "4b", 0.5, 0.5, 0.5], ["O", "24e", 0.2516, 0, 0]], "relaxed_in": "r²SCAN", "starting_structure": "a calculated one from the Alexandria database"}, "values": {"sites": {"Ba": {"Vzz_1e21_V_per_m2": 0.0}, "Ga": {"Vzz_1e21_V_per_m2": 0.0}, "Nb": {"Vzz_1e21_V_per_m2": 0.0}, "O": {"Vzz_1e21_V_per_m2": 4.62, "asymmetry": 0.0, "Vzz_axis": "along ⟨100⟩ (along its bonds to Ga and Nb)", "isotope": "17O", "quadrupole_coupling_size_MHz": 2.86, "highest_NQR_line_MHz": 0.859}}}, "ground_state": {"method": "r²SCAN", "program": "dft", "energy_above_hull_meV_per_atom": 0, "magnetic_order": "none"}, "notes_on_the_results": {"notes": ["Among the atoms of O, Vzz lies along 3 different directions.", "By Löwdin's projections, O's p orbital along the axis of Vzz holds 1.58 electrons, and the two across it 1.69 each on average. These counts move charge from anions to cations, so they compare only between sites with like neighbours, and to about 0.03 electron. In our tests an imbalance of under 0.2 electron followed the gradient poorly."]}, "run_times": {"this_property": ["r²SCAN single point with electric field gradients (10 atoms, 7×7×7 k-mesh): 5 s on 4 vCPUs (AMD EPYC).", "r²SCAN single point (10 atoms, 7×7×7 k-mesh): 6 s on 4 vCPUs (AMD EPYC).", "Together these used 44 vCPU-seconds."]}}